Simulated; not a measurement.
{"formula": "Y7In3C2", "space_group": "Cmmm", "property": "orbital make-up of the electronic states", "method": {"name": "r²SCAN, with Löwdin's projections of the states", "program": "our DFT code", "known_error": "In our tests on 61 crystals, our DFT code and VASP agreed within 0.05 eV on a centre and 1 point on a share nine times in ten, but another choice of orbitals often changes a share by 10 to 60% of itself, and typically moves a centre by 0.1 eV, or by 0.3 for an early metal's d and 0.7 for a metal's p."}, "notes": ["Our DFT code projects the states on free atoms' orbitals, made orthogonal by Löwdin's method, and our own script averages over energy, so counts and shares are approximate.", "A shell's centre is the mean energy of the middle 80% of its filled states, over all its element's atoms, and its marks are the means around their 10% and 90% points. Its count includes its share of the bonds, so a formally empty shell has one too.", "Energies are from the Fermi level, and states are counted down to −17 eV. A shell may have gaps between its marks, so its centre is a mean and needn't be a level. Weight in a distant band can pull a mark far out, and the centre too.", "Densities of states are of both spins, and are converged to about 5%, except beside narrow peaks and in dips. Those at the Fermi level are averaged over about 0.1 eV, so beside a steep edge they take in its tail.", "The rest of the states lies in shells that aren't named, such as most elements' outer s, or in no orbital, as between the atoms. Most metals' empty p shells aren't projected on, so their neighbours' counts and shares take in part of that weight.", "The d shell of Y is wide enough to take in part of the neighbours' states, so its weight in the filled states and at the Fermi level can be too high.", "These states are calculated without spin–orbit coupling, which would split In 5p."], "structure": {"cell": {"a": 4.936, "b": 24.179, "c": 4.881}, "sites": [["Y", "2a", 0, 0, 0], ["Y", "4i", 0, 0.2006, 0], ["Y", "4i", 0, 0.3975, 0], ["Y", "4j", 0, 0.0987, 0.5], ["In", "2c", 0.5, 0, 0.5], ["In", "4j", 0, 0.3022, 0.5], ["C", "4i", 0, 0.1029, 0]], "relaxed_in": "r²SCAN", "starting_structure": "a calculated one, made by putting other elements into a structure from the Materials Project or the Crystallography Open Database and relaxing it with the learned potential PET-OMat"}, "values": {"filled_shells": {"Y 4d": {"electrons_per_atom": 1.9, "centre_eV": -2.06, "lower_mark_eV": null, "upper_mark_eV": -0.4}, "In 5s": {"electrons_per_atom": 1.2, "centre_eV": -5.62, "lower_mark_eV": -6.6, "upper_mark_eV": -3.9}, "In 5p": {"electrons_per_atom": 2.5, "centre_eV": -1.64, "lower_mark_eV": -3.7, "upper_mark_eV": -0.7}, "C 2p": {"electrons_per_atom": 3.4, "centre_eV": -2.29, "lower_mark_eV": -3.5, "upper_mark_eV": -1.3}}, "states_at_the_fermi_level_per_eV_per_atom": 0.6, "mean_states_per_eV_per_atom_in_ranges_from_the_fermi_level": {"−1.5 to 0 eV": 0.63, "−0.3 to 0 eV": 0.51, "0 to 0.3 eV": 0.52, "0 to 1.5 eV": 0.57}, "shares_at_the_fermi_level_percent": {"Y 4d": 69, "In 5p": 21, "C 2p": 3, "In 5s": 1, "the rest": 6}, "states_at_the_fermi_level_per_eV_per_atom_of_its_element": {"Y 4d": 0.71, "In 5s": 0.028, "In 5p": 0.5, "C 2p": 0.1}}, "ground_state": {"method": "r²SCAN", "program": "our DFT code", "energy_above_hull_meV_per_atom": 44, "magnetic_order": "none"}, "notes_on_the_results": {"notes": ["Part of Y 4d lies far down, among the s bands, which pull its lower mark down to −6.4 eV, so that isn't given as a value.", "Within 1.5 eV of the Fermi level the density of states, per eV and atom and averaged over about 0.1 eV, is highest (1.25) at the lower end of that range. Within 1.5 eV of the Fermi level it is lowest (0.083) at −0.45 eV."]}, "run_times": {"this_property": ["Our DFT code, r²SCAN single point with density of states (12 atoms, 448 k-points, 14×14×14 k-mesh for the density of states): 54 s on 16 vCPUs (AMD EPYC)."]}}